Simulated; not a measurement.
{"formula": "NaCaSiO3(OH)", "space_group": "P2_1", "property": "point defect", "of": {"defect": "Ce on Ca's site"}, "method": {"name": "r²SCAN supercell at one k-point, searched from several starting structures in PBEsol, corrected for its size, and set against HSE06's band edges", "program": "VASP 6.6.1, with our DFT code for the band edges and the permittivity, and pydefect 0.10.1 for the correction", "known_error": "Levels of a 4f shell weren't checked against measurement, but in r²SCAN Eu's lay 1.1 and 2.9 eV nearer the valence band, in two crystals, than an empirical model of spectra puts them; formation energies were 0.5 eV off for Schottky and Frenkel pairs, nearly all in halides, and a like calculation of neutral oxygen vacancies was 0.8 eV off."}, "notes": ["Charges from +2 to 0 were calculated, in a supercell of 96 atoms whose images lie 9.8 Å apart. There, at one mean-value k-point, away from Γ, VASP relaxed ten defect structures with PBEsol, and then, with r²SCAN, the best at each charge that the defect held. A relaxation stops, often at its first step in the second functional, once it is predicted to gain under 4 meV more in the first or 8 meV in the second, and that gain is counted. One that runs out of steps may have up to 50 meV left. The size correction (after Kumagai and Oba) uses a static permittivity of 6.8 to 12.1 by axis.", "Only the nearest neighbours are listed, so longer bonds may be left out.", "The remaining notes are on the crystal's structure and ground state.", "The gap in r²SCAN is typically 20 to 30% too narrow, by our tests."], "caution": "Some of these results are doubtful; see the notes after them.", "structure": {"cell": {"a": 5.4, "b": 7.033, "c": 5.453, "beta": 116.46}, "sites": [["Na", "2a", 0.1376, 0, 0.2572], ["Ca", "2a", 0.504, 0.2516, -0.007], ["H", "2a", 0.4603, 0.268, 0.4639], ["Si", "2a", 0.1566, 0.5116, 0.3737], ["O", "2a", 0.1755, 0.0024, 0.802], ["O", "2a", 0.2651, 0.5047, 0.7032], ["O", "2a", 0.2885, 0.6928, 0.2884], ["O", "2a", 0.2888, 0.315, 0.2948]], "relaxed_in": "r²SCAN", "starting_structure": "a measured one from the Crystallography Open Database"}, "values": {"stable_charges": null, "transition_levels": null, "formation_energy_with_fermi_level_at_valence_band_top_eV": null, "formation_energy_with_fermi_level_in_mid_gap_eV": null}, "ground_state": {"method": "r²SCAN", "program": "our DFT code", "energy_above_hull_meV_per_atom": 0, "magnetic_order": "none"}, "notes_on_the_results": {"notes": ["The band edges are HSE06's, by our DFT code, 6.3 eV apart. Aligned by the mean electrostatic potential, HSE06's valence-band top lies 0.78 eV below r²SCAN's, and its conduction-band bottom 0.26 eV above r²SCAN's, whose gap is 5.25 eV with the supercell's settings. Unless it is said below, a deep level stays put while those edges move, so its depth changes by that edge's shift.", "The defect's levels aren't settled, since at a charge of 0 a run didn't finish or didn't settle.", "The study goes on without counting those runs of the defect, so none of the numbers below is settled. That leaves no calculated state at a charge of 0, though one there may be stable. It may lie far lower, so any formation energy below may be far too high, and any charge beyond those that were calculated is a guess. As the Fermi level rises through the gap, the defect's charge goes from +2 to +1, then 0. (+2/+1) lies 2.32 eV above the valence-band top and 3.97 eV below the conduction-band bottom. (+1/0) isn't settled: at a charge of 0, a state that holds its electron may be missing. It isn't known whether the defect can turn negative.", "At a charge of +2, it has 6 O at 2.24 to 2.31 Å and 2 H at 2.83 to 2.89 Å, where Ca had 6 O at 2.31 to 2.44 Å and 2 H at 2.68 to 2.79 Å. At a charge of +1, with one unpaired electron and 97% of the atoms' spin on one Ce, it has 6 O at 2.37 to 2.40 Å and 2 H at 2.79 to 2.87 Å, where Ca had 6 O at 2.31 to 2.44 Å and 2 H at 2.68 to 2.79 Å.", "Formation energy, not settled: 1.44 eV with the Fermi level in mid-gap (−4.02 eV at the valence-band top and 4.50 eV or less at the conduction-band bottom), under the conditions of growth that favour the defect most, with chemical potentials, counted from the elements at 0 K, of −7.42 eV for Ce and −5.11 eV for Ca, in equilibrium with H₂ gas at 1000 K and 1 bar, solid Na₂SiO₃ from the Materials Project, solid Na₂Ca₃Si₃O₁₀ from the Materials Project, solid CeO₂ from the Materials Project and solid NaCa₂Si₃O₈(OH) from the Materials Project. Where the energy is below zero, the defect would form until it had moved the Fermi level.", "At a charge of +2 the defect can capture an electron from the conduction-band bottom, which frees 3.97 eV. Its luminescence isn't settled, since its levels aren't, so these numbers are only for information. The atoms then move, by 2.0 amu^½ Å in mass-weighted distance, and give 1.21 eV to phonons, so the emission peaks at 2.76 eV. Of that relaxation, 0.49 eV is the correction for the cell's size, mostly for the ions' polarisation beyond it. The motion and its forces are only those within the cell. By the forces that set off that motion, the phonons' mean energy is 102 meV, and so the Huang–Rhys factor is 12. That makes the band 0.83 eV wide at half its height in the cold, and 0.85 eV at 300 K. The two states' parabolas cross 1.6 eV up, which is the classical barrier to capture without light. Any error in HSE06's gap passes into these energies.", "At a charge of 0 at least one starting structure didn't settle, or rearranged the whole cell, and is left out. Where Ce has a partly filled d or f shell, its levels are less sure, since r²SCAN misplaces such a shell. Spin–orbit coupling is left out, though it is strong in the f shell of Ce."]}, "run_times": {"this_property": ["Our DFT code, r²SCAN single point (16 atoms, 48 k-points): 11 s on 4 vCPUs (Intel Xeon Platinum 8488C).", "Our DFT code, HSE06 single point with band energies (16 atoms, 32 k-points, bands at 1 k-point): 38 s on 16 vCPUs (AMD EPYC).", "Our DFT code, r²SCAN single point with band energies (16 atoms, 96 k-points, bands at 4 k-points): 22 s on 4 vCPUs (AMD EPYC).", "Our DFT code, r²SCAN DFPT Γ-point phonons, permittivity and Born charges with their ground state (16 atoms, 48 k-points, further k-points of its own for the field's response): 29 s on 16 vCPUs (AMD EPYC).", "pydefect, finite-size charge corrections, 9 runs: 2 to 4 s each on 4 vCPUs (AMD EPYC), summing to 24 s.", "Its runs, timed or not, include those on the perfect crystal, and any on an element, but not those behind its hull of competing phases."]}}